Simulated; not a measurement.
{"formula": "Pd12CuZn3", "space_group": "P4/mmm", "property": "electric field gradients and quadrupole couplings", "method": {"name": "r²SCAN", "program": "dft", "known_error": "In our tests on 74 crystals, 83 quadrupole couplings of various elements lay typically 10% from the measured ones, and within 25% four times in five, though small ones can be far off."}, "caution": "Some of these results are doubtful; see the notes after them.", "values": {"sites": null}, "structure": {"cell": {"a": 3.858, "c": 15.495}, "sites": [["Pd", "1a", 0, 0, 0], ["Pd", "1b", 0, 0, 0.5], ["Pd", "2g", 0, 0, 0.248], ["Pd", "4i", 0, 0.5, 0.1233], ["Pd", "4i", 0, 0.5, 0.374], ["Cu", "1c", 0.5, 0.5, 0], ["Zn", "1d", 0.5, 0.5, 0.5], ["Zn", "2h", 0.5, 0.5, 0.2491]], "relaxed_in": "r²SCAN", "starting_structure": "a calculated one from the Alexandria database"}, "ground_state": {"method": "r²SCAN", "program": "dft", "energy_above_hull_meV_per_atom": 35, "magnetic_order": "none"}, "notes_on_the_results": {"notes": ["The gradients are for atoms at rest. Vzz is the tensor's principal value of largest size, in 10²¹ V/m², and η its asymmetry. C_Q is the size of eQVzz/h, for ⁶³Cu, which has spin 3/2 and Q = −220 mb (Stone, IAEA, INDC(NDS)-0833, 2021). A site's number counts its element's sites in the structure's order. None is given as a value, since a gradient at Cu didn't settle.", "The gradient at Cu didn't settle, since its Vzz of about −0.01 changes by 0.05 on a coarser mesh of k-points.", "Vzz at other sites: Pd1 +1.55, Pd2 −1.81, Pd3 −1.32, Pd4 +0.23, Pd5 −0.99, Zn1 −0.06, Zn2 −0.09.", "At another element's site that isn't called unsure, a coarser mesh of k-points may change the gradient by up to a quarter, or by 0.04 × 10²¹ V/m² where it is small."]}, "run_times": {"this_property": ["r²SCAN single point with electric field gradients (16 atoms, 864 k-points): 32 s on 16 vCPUs (Intel Xeon).", "r²SCAN single point with electric field gradients (16 atoms, 392 k-points): 91 s on 4 vCPUs (Intel Xeon).", "Together these used 15 vCPU-minutes."]}}